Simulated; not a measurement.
{"formula": "UPTe", "space_group": "I4/mmm", "property": "orbital make-up of the electronic states", "method": {"name": "r²SCAN, with Löwdin's projections of the states", "program": "our DFT code", "known_error": "In our tests on 61 crystals, our DFT code and VASP agreed within 0.05 eV on a centre and 1 point on a share nine times in ten, but another choice of orbitals often changes a share by 10 to 60% of itself, and typically moves a centre by 0.1 eV, or by 0.3 for an early metal's d and 0.7 for a metal's p."}, "notes": ["Our DFT code projects the states on free atoms' orbitals, made orthogonal by Löwdin's method, and our own script averages over energy, so counts and shares are approximate.", "A shell's centre is the mean energy of the middle 80% of its filled states, over all its element's atoms, and its marks are the means around their 10% and 90% points. Its count includes its share of the bonds, so a formally empty shell has one too.", "Energies are from the Fermi level, and states are counted down to −12 eV, or −17 for U 6d, P 3p, Te 5s and Te 5p. A shell may have gaps between its marks, so its centre is a mean and needn't be a level. Weight in a distant band can pull a mark far out, and the centre too.", "In reality the 5f states of U are much changed by spin–orbit coupling and by correlation, which are left out, so their figures are only a rough guide.", "Densities of states are of both spins, and are converged to about 5%, except beside narrow peaks and in dips. Those at the Fermi level are averaged over about 0.1 eV, so beside a steep edge they take in its tail.", "The rest of the states lies in shells that aren't named, such as most elements' outer s, or in no orbital, as between the atoms. Most metals' empty p shells aren't projected on, so their neighbours' counts and shares take in part of that weight.", "The d shell of U is wide enough to take in part of the neighbours' states, so its weight in the filled states and at the Fermi level can be too high.", "These states are calculated without spin–orbit coupling, which would split Te 5p.", "The remaining notes are on the crystal's structure and ground state.", "A partly filled 5f shell has several states in r²SCAN, and a calculation can end in one that is up to 0.1 eV per atom above the lowest, with another gap and another ranking of the magnetic orders. In our tests, r²SCAN's volumes for metals with moments on uranium ran from 4% too small to 7% too large.", "DFT can miss strong correlation in the 5f bands of uranium, so the real states at the Fermi level may be quite different.", "r²SCAN can give a metal moments that are too large, or that the real one lacks, and can choose the wrong order."], "caution": "The crystal's structure or ground state is in some doubt; see the notes after the results.", "structure": {"cell": {"a": 4.141, "c": 17.098}, "sites": [["U", "4e", 0, 0, 0.1115], ["P", "4c", 0, 0.5, 0], ["Te", "4e", 0, 0, 0.3161]], "relaxed_in": "r²SCAN", "starting_structure": "a measured one from the Crystallography Open Database"}, "values": {"filled_shells": {"U 6d": {"electrons_per_atom": 2.7, "centre_eV": null, "lower_mark_eV": null, "upper_mark_eV": -1.5}, "U 5f": {"electrons_per_atom": 3.0, "centre_eV": -0.86, "lower_mark_eV": -2.7, "upper_mark_eV": -0.3}, "P 3p": {"electrons_per_atom": 3.2, "centre_eV": -3.13, "lower_mark_eV": -5.4, "upper_mark_eV": -1.2}, "Te 5s": {"electrons_per_atom": 1.6, "centre_eV": -11.21, "lower_mark_eV": -11.9, "upper_mark_eV": -9.4}, "Te 5p": {"electrons_per_atom": 4.2, "centre_eV": -2.86, "lower_mark_eV": -4.7, "upper_mark_eV": -1.3}}, "states_at_the_fermi_level_per_eV_per_atom": 0.29, "mean_states_per_eV_per_atom_in_ranges_from_the_fermi_level": {"−1.5 to 0 eV": 0.77, "−0.3 to 0 eV": 0.41, "0 to 0.3 eV": 0.41, "0 to 1.5 eV": 1.23}, "shares_at_the_fermi_level_percent": {"U 5f": 60, "P 3p": 18, "Te 5p": 12, "U 6d": 7, "the rest": 4}, "states_at_the_fermi_level_per_eV_per_atom_of_its_element": {"U 6d": 0.062, "U 5f": 0.52, "P 3p": 0.16, "Te 5s": 0.002, "Te 5p": 0.1}}, "ground_state": {"method": "r²SCAN", "program": "our DFT code", "energy_above_hull_meV_per_atom": 6, "magnetic_order": "antiferromagnetic"}, "notes_on_the_results": {"notes": ["Part of U 6d lies far down, among the s bands, which pull its lower mark down to −10.8 eV, and can pull its centre too, which comes out at −4.28 eV, so neither is given as a value.", "Within 1.5 eV of the Fermi level the density of states, per eV and atom and averaged over about 0.1 eV, is highest (2.70) at the upper end of that range. Within 1.5 eV of the Fermi level it is lowest (0.29) at the Fermi level.", "The remaining notes are on the crystal's structure and ground state.", "The ground state's moments on uranium are the spins alone, without the orbital moments that spin–orbit coupling brings. The real moments on uranium, and their order, may be quite different, and in many such metals they vanish.", "A distortion to a lower symmetry strains the crystal by up to 0.5%, which is averaged out in the structure that is given."]}, "run_times": {"this_property": ["Our DFT code, r²SCAN single point with density of states (12 atoms, 405 k-points, 2,048-point k-mesh for the density of states, spin-polarised): 7.0 min on 16 vCPUs (AMD EPYC)."]}}